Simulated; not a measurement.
{"series": "A molecule breaks one of a surface atom's bonds (the etchant: H₂O; the proton's relay: none; the surface: amorphous Si₃N₄ with 4.3 NH₂ and 4.3 NH per nm²; the site: 3; the atom's end groups at first: F; the kind of bond: one to the solid; the earlier steps' gas: HF)", "what_changes": "the number of earlier steps on that atom", "about": "These values are gathered from the members' own records, and the series may have further members that aren't given here. A pair of members is compared in the methods that have both. The methods disagree on it if two put it in opposite orders, each by more than any stated margin, and it's otherwise too close to tell if one is within that margin. Signs are counted likewise. A percentage is null where the mean size is within the margin. Agreement between methods doesn't show that they're right.", "quantities": [{"quantity": "the barrier from the lowest earlier minimum on the surface to the saddle, in eV"}, {"quantity": "the largest rise on the whole way from the reactants to the products, any desorption included, in eV"}, {"quantity": "the saddle's energy from the gas, in eV"}, {"quantity": "the adsorption energy, in eV", "methods_and_checks": ["Plane-wave PAW DFT on slabs in VASP 6.6.1, with no zero-point terms. A learned potential proposed the structures, r²SCAN+rVV10 converged them, and any other method is a single point on those. Where 17 saddles from the same search were set against experiments, mostly for small molecules on silicon and metals, r²SCAN+rVV10's energy from the gas was off by 0.38 eV on average (70% of their mean size), and too low in 16. Against seven measured activation energies of eliminations from silanes, halodisilanes and germanes in the gas, r²SCAN+rVV10 with zero-point terms was off by 0.18 eV on average (8%), and missed our mark on the changes between like reactions (0.28 eV off, or about 100% of their mean size). On those molecules ωB97M-V (7%) and CCSD(T) (5%) met our marks. The highest step of one atom's removal didn't predict the measured activation energies of eight whole etches of Si and SiO₂, and missed our mark. Three of those, all by halogens or their atoms, had a stage for which no path to a stable product was found, and the other five were off by 0.8 eV on average (about 80%). These checks, and any counts of repeated searches, are from calculations in our DFT code, another code. The quickest 26 of 28 steps that were searched afresh in both codes had the same sort of outcome, though in one a search found only a part of the path. Their r²SCAN+rVV10 barriers and other energies differed by a mean 0.018 eV (under 2%), and by at most 0.05 eV but for two reaction energies (0.13 and 0.28 eV), whose searches probably found different products. The other 2 weren't compared. RPBE has no dispersion term, so can put a state that dispersion binds, as it does a large adsorbed molecule, far too high. The methods' agreement is therefore also counted without it. A value “on a cluster” is a hybrid's on the slab, corrected to the named method on a cluster that is cut from it, and so isn't independent of that hybrid's."], "agreement": {"margin": 0.03, "all methods but CCSD(T) on a cluster and RPBE and ωB97M-V on a cluster": {"on_each_pair's_order": {"agree": 2, "disagree": 0, "too_close_to_tell": 1}}, "all methods": {"on_each_pair's_order": {"agree": 2, "disagree": 0, "too_close_to_tell": 1}}, "HSE06-D3(BJ) against r²SCAN+rVV10": {"on_each_pair's_order": {"agree": 2, "disagree": 0, "too_close_to_tell": 1}, "mean_difference": 0.04, "mean_absolute_difference_as_percent_of_the_mean_size": 6.4}, "rev-vdW-DF2 against r²SCAN+rVV10": {"on_each_pair's_order": {"agree": 2, "disagree": 0, "too_close_to_tell": 1}, "mean_difference": 0.0567, "mean_absolute_difference_as_percent_of_the_mean_size": 9.0}, "RPBE against r²SCAN+rVV10": {"on_each_pair's_order": {"agree": 2, "disagree": 0, "too_close_to_tell": 1}, "mean_difference": 0.463, "mean_absolute_difference_as_percent_of_the_mean_size": 73.9}, "ωB97M-V on a cluster against r²SCAN+rVV10": {"on_each_pair's_order": {"agree": 2, "disagree": 0, "too_close_to_tell": 1}, "mean_difference": 0.0533, "mean_absolute_difference_as_percent_of_the_mean_size": 8.5}, "CCSD(T) on a cluster against r²SCAN+rVV10": {"on_each_pair's_order": {"agree": 1, "disagree": 0}, "mean_difference": 0.06, "mean_absolute_difference_as_percent_of_the_mean_size": 10.2}}}, {"quantity": "the reaction energy, in eV", "methods_and_checks": ["Plane-wave PAW DFT on slabs in VASP 6.6.1, with no zero-point terms. A learned potential proposed the structures, r²SCAN+rVV10 converged them, and any other method is a single point on those. Where 17 saddles from the same search were set against experiments, mostly for small molecules on silicon and metals, r²SCAN+rVV10's energy from the gas was off by 0.38 eV on average (70% of their mean size), and too low in 16. Against seven measured activation energies of eliminations from silanes, halodisilanes and germanes in the gas, r²SCAN+rVV10 with zero-point terms was off by 0.18 eV on average (8%), and missed our mark on the changes between like reactions (0.28 eV off, or about 100% of their mean size). On those molecules ωB97M-V (7%) and CCSD(T) (5%) met our marks. The highest step of one atom's removal didn't predict the measured activation energies of eight whole etches of Si and SiO₂, and missed our mark. Three of those, all by halogens or their atoms, had a stage for which no path to a stable product was found, and the other five were off by 0.8 eV on average (about 80%). These checks, and any counts of repeated searches, are from calculations in our DFT code, another code. The quickest 26 of 28 steps that were searched afresh in both codes had the same sort of outcome, though in one a search found only a part of the path. Their r²SCAN+rVV10 barriers and other energies differed by a mean 0.018 eV (under 2%), and by at most 0.05 eV but for two reaction energies (0.13 and 0.28 eV), whose searches probably found different products. The other 2 weren't compared. RPBE has no dispersion term, so can put a state that dispersion binds, as it does a large adsorbed molecule, far too high. The methods' agreement is therefore also counted without it. A value “on a cluster” is a hybrid's on the slab, corrected to the named method on a cluster that is cut from it, and so isn't independent of that hybrid's."], "agreement": {"margin": 0.03, "all methods but CCSD(T) on a cluster and RPBE and ωB97M-V on a cluster": {"on_each_pair's_order": {"agree": 3, "disagree": 0}}, "all methods": {"on_each_pair's_order": {"agree": 2, "disagree": 1}}, "HSE06-D3(BJ) against r²SCAN+rVV10": {"on_each_pair's_order": {"agree": 3, "disagree": 0}, "mean_difference": 0.127, "mean_absolute_difference_as_percent_of_the_mean_size": 18.2}, "rev-vdW-DF2 against r²SCAN+rVV10": {"on_each_pair's_order": {"agree": 3, "disagree": 0}, "mean_difference": 0.107, "mean_absolute_difference_as_percent_of_the_mean_size": 15.3}, "RPBE against r²SCAN+rVV10": {"on_each_pair's_order": {"agree": 2, "disagree": 1}, "mean_difference": 0.173, "mean_absolute_difference_as_percent_of_the_mean_size": 80.4}, "CCSD(T) on a cluster against r²SCAN+rVV10": {"on_each_pair's_order": {"agree": 1, "disagree": 0}, "mean_difference": 0.07, "mean_absolute_difference_as_percent_of_the_mean_size": 15.1}, "ωB97M-V on a cluster against r²SCAN+rVV10": {"on_each_pair's_order": {"agree": 1, "disagree": 0}, "mean_difference": 0.09, "mean_absolute_difference_as_percent_of_the_mean_size": 19.4}}}]}